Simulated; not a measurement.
{"formula": "Hf3O3N2", "space_group": "Cmcm", "property": "point defect", "of": {"defect": "C on O's site", "site": ["O", "4c", 0, 0.7519, 0.25]}, "method": {"name": "HSE06 supercell at one k-point, with the atoms held where r²SCAN left them after a search in PBEsol, and corrected for its size", "program": "VASP 6.6.1, with our DFT code for the band gap and the permittivities, and pydefect 0.10.1 for the correction"}, "notes": ["The remaining notes are on the crystal's structure and ground state.", "The gap in r²SCAN is typically 20 to 30% too narrow, by our tests."], "caution": "Some of these results are doubtful; see the notes after them.", "values": {"host_band_gap_eV": 4.58, "stable_charges": [4, 2, -2], "further_charges_may_be_stable": true, "transition_levels": [{"charges": "+4/+2", "above_valence_band_eV": 1.67, "below_conduction_band_eV": 2.91}, {"charges": "+2/-2", "above_valence_band_eV": 1.87, "below_conduction_band_eV": 2.7}]}, "structure": {"cell": {"a": 4.031, "b": 10.51, "c": 10.535}, "sites": [["Hf", "4c", 0, 0.1918, 0.25], ["Hf", "8f", 0, 0.1438, 0.5571], ["O", "4c", 0, 0.7519, 0.25], ["O", "8f", 0, 0.0436, 0.116], ["N", "8f", 0, 0.3008, 0.0789]], "relaxed_in": "r²SCAN", "starting_structure": "a calculated one from the Materials Project"}, "ground_state": {"method": "r²SCAN", "program": "our DFT code", "energy_above_hull_meV_per_atom": 25, "magnetic_order": "none"}, "notes_on_the_results": {"notes": ["Charges from +4 to −2 were calculated, in a supercell of 80 atoms whose images lie 10.5 Å apart. There, at one mean-value k-point, away from Γ, VASP relaxed 26 defect structures with PBEsol, and then, with r²SCAN, the best at each charge that the defect held. A relaxation stops, often at its first step in the second functional, once it is predicted to gain under 4 meV more in the first or 8 meV in the second, and that gain is counted. One that runs out of steps may have up to 50 meV left. The size correction (after Kumagai and Oba) uses a static permittivity of 12 to 22 by axis. Of two sites it is on the one that is lowest at a charge of −2, by 1.50 eV in PBEsol. Its other charges were started only there, and on another site its levels may differ.", "VASP then ran HSE06 on eight of the defect's structures and on the perfect cell, with the atoms held. Those are the states that were stable in r²SCAN or might become so, and the hybrid hasn't tested any other charge. The valence-band top is the perfect cell's highest level, moved by r²SCAN's step from its k-point to the true top, and the gap of 4.6 eV is HSE06's by our DFT code. These values leave out spin–orbit coupling, which hardly changes the ground state's gap.", "As the Fermi level rises through the gap, the defect's charge goes from +4 to +2, then −2. (+4/+2) lies 1.67 eV above the valence-band top and 2.91 eV below the conduction-band bottom. It takes more than one electron at once (negative U), and there the charge +3 lies 0.42 eV higher. (+2/−2) lies 1.87 eV above the valence-band top and 2.70 eV below the conduction-band bottom. It takes more than one electron at once (negative U), and there the charge +1 lies 0.06 eV higher, 0 lies 0.80 eV higher and −1 lies 0.27 eV higher.", "Counting from the valence-band top, the study from r²SCAN's energies, in the same gap, has (+4/+2) at 1.55 eV; (+2/−2) at 1.76 eV.", "At a charge of −2, it has 4 Hf at 2.08 to 2.18 Å, where O had 4 Hf at 2.11 to 2.31 Å. At a charge of +2, it has 1 N at 1.33 Å and 2 Hf at 2.18 to 2.29 Å, where O had 4 Hf at 2.11 to 2.31 Å (of which 2 Hf are now 2.50 to 2.67 Å away), and lies 0.5 Å off the site, and one N atom has moved 0.9 Å towards the defect's site. At a charge of +4, it has 2 N at 1.38 Å and 2 Hf at 2.38 to 2.51 Å, where O had 4 Hf at 2.11 to 2.31 Å (of which 2 Hf are now 2.36 to 3.79 Å away), and lies 1.5 Å off the site, and one Hf atom has moved 0.7 Å away from the defect's site.", "No charge more positive than +4 was calculated, though it may reach one, so a level may be missing. Only the nearest neighbours are listed, so longer bonds may be left out.", "HSE06 often makes so wide a gap too narrow, by a few tenths of an eV or, in the widest, by over 2 eV, so levels may lie further from one edge or both than is given, and one just inside the true gap may be missed.", "The remaining notes are on the crystal's structure and ground state.", "The crystal lies 25 meV per atom above another structure of this formula, one from our own calculations in space group Cmc2_1."], "on_the_method": {"known_error": "Only two deep acceptors' levels were checked, which were 0.06 and 0.13 eV deeper than measured."}}, "run_times": {"this_property": ["Our DFT code, r²SCAN single point (16 atoms, 48 k-points): 7 s on 4 vCPUs (Intel Xeon).", "Our DFT code, HSE06 single point with band energies (16 atoms, 24 k-points, bands at 3 k-points): 56 s on 16 vCPUs (Intel Xeon).", "Our DFT code, r²SCAN single point with band energies (16 atoms, 96 k-points, bands at 4 k-points): 12 s on 4 vCPUs (Intel Xeon 6975P-C).", "Our DFT code, r²SCAN DFPT Γ-point phonons, permittivity and Born charges with their ground state (16 atoms, 48 k-points, further k-points of its own for the field's response): 60 s on 16 vCPUs (AMD EPYC).", "pydefect, finite-size charge corrections, 40 runs: 1 to 5 s each on 4 vCPUs, summing to 96 s.", "Its runs, timed or not, include those on the perfect crystal, and the semilocal search for the defect's structures."]}}